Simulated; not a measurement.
{"material": "amorphous SiO₂/largely crystalline HfO₂ with an oxide layer of 75% Bi and 25% La", "family": "dipole layers between amorphous silica and largely crystalline hafnia", "design": {"dopant": "La", "codopant": "Bi", "share": 75}, "added_cations_1e14_per_cm2": {"Bi": 5.44, "La": 1.81}, "method": "Learned potentials made this structure. NEP89 quenched the two films, and PET-MAD relaxed them, and then, with every mass set to 25 u, melted the middle of the stack at 5000 K, held it at 3200 K for 4.5 ps, cooled it to 1400 K in 9 ps and then to 100 K, and relaxed it. r²SCAN at 500 eV (PAW, Γ point, dipole correction) then relaxed it for up to 12 steps, towards 0.12 eV/Å. Atoms tagged 0 stayed where the potentials put them, and those tagged 2 moved as one body. The undoped stacks' and crystalline oxides' values were calculated beforehand in the DFT code, with the same PAW files. A threshold shift is the vacuum step of a blank, which is the same stack with a layer of HfO₂, less this stack's.", "check_against_measurements": "This method missed its check: for six elements, differences between mean shifts were 0.32 V off, where 0.25 was allowed and predicting no change gives 0.44. That supports a large change's direction, and not its size. The other quantities are unchecked. No measured shift was compared for Bi.", "limits": "There is no silicon channel, gate metal or fixed charge, and the layer was put at the interface by hand. The potentials have no explicit long-range electrostatics. PET-MAD's energies favour large dipoles more than r²SCAN's do, so it probably exaggerates differences between layers. The slab's free faces can set its gap. The melt's height is fixed by an assumed volume for each oxide, which the added thickness mostly repeats.", "note": "This is one small glass. Its step scatters from glass to glass by 0.6 to 1.2 V, depending on the layer, so only the mean of many is a prediction. A state's shares are as the DFT code divides it among the atoms, and another division would give other shares.", "zero_of_the_shifts": "The blank only adds HfO₂ to HfO₂, which should shift nothing, yet its vacuum step lies 0.26 ± 0.05 V from that of the stack with no layer, for an unknown cause. So the zero of these shifts is unsure by about that much, and those from the blank were mostly more negative than the measured ones.", "threshold_shift_of_all_cells_V": {"mean": -0.705, "standard_error": 0.06, "cells": 126, "mean_from_the_stack_with_no_layer": -0.448}, "r2SCAN": {"vacuum_step_hafnia_less_silica_eV": -0.61, "slab_gap_eV": 3.427, "highest_filled_state_shares": {"O": 0.95, "Si": 0.0, "Hf": 0.04, "Bi": 0.01, "La": 0.0}, "lowest_empty_state_shares": {"O": 0.42, "Si": 0.01, "Hf": 0.03, "Bi": 0.53, "La": 0.01}, "threshold_shift_V": -0.397, "largest_force_left_eV_per_angstrom": 0.094, "dopants": {"Bi": {"effective_coordination_number": 3.53, "oxygen_bond_angstrom": 2.169, "share_of_its_oxygens_on_Si": 0.38, "share_of_its_oxygens_on_Hf": 0.44}, "La": {"effective_coordination_number": 4.89, "oxygen_bond_angstrom": 2.397, "share_of_its_oxygens_on_Si": 0.45, "share_of_its_oxygens_on_Hf": 0.27}}, "Si_O_Si_bridges": 43, "oxygens_on_one_Si": 9, "O_O_bonds": 0}, "structure_from_the_learned_potentials": {"cell_angstrom": [10.5, 10.5, 30.0], "elements": "O Si O Si O O O O O O Si O Si O O O O Si O Si O O O Si O O Si O O O O Si Si Si O O Si O Si O O O O O O O Si Si Si O Si O Si Si O Si O O O O Si O Si Si O O O O O O Si O O Hf O O Hf Hf Hf Hf O Hf O O Hf O Hf Hf Hf Hf O Hf O O O Hf O O Hf Hf O O O O O O O O O O O Hf Hf O O O O O Hf O Hf Hf O Hf Hf O O O Hf O O O O O O O Hf O O O O O O O Bi O O O Bi O O O Bi La La O O Bi O Bi O O O Bi", "tags": "01110011101001001010010001100110000011100011000111010000011110111111101121121222211212222111122112211222212212121121222121121112222112111112121111111111111111111111", "positions_angstrom": [[3.092, 1.121, 7.787], [0.449, 9.551, 10.465], [5.27, 6.235, 9.983], [5.908, 7.595, 10.709], [2.183, 6.984, 5.996], [3.866, 6.94, 8.037], [2.128, 2.107, 9.927], [10.028, 8.504, 9.637], [3.746, 1.308, 12.204], [9.058, 6.115, 8.705], [4.177, 2.514, 13.279], [5.565, 9.463, 7.629], [1.804, 0.98, 8.753], [10.47, 6.271, 10.817], [3.583, 2.873, 5.973], [0.832, 9.074, 6.635], [7.867, 9.945, 12.165], [8.568, 6.41, 7.195], [1.736, 10.094, 9.631], [7.041, 9.083, 8.191], [3.903, 4.361, 8.27], [2.809, 8.548, 13.6], [1.005, 6.893, 8.308], [4.42, 4.039, 6.756], [9.868, 6.897, 6.306], [10.17, 4.862, 16.669], [8.719, 0.702, 11.689], [9.535, 0.22, 5.627], [8.294, 2.97, 8.256], [1.222, 1.979, 12.387], [4.631, 8.217, 11.569], [8.001, 0.454, 6.159], [0.483, 0.132, 6.361], [3.167, 1.306, 6.182], [6.786, 10.088, 5.421], [8.024, 4.979, 6.572], [2.674, 5.136, 11.824], [6.956, 7.038, 11.791], [10.196, 4.846, 11.564], [7.524, 7.674, 7.437], [7.779, 2.079, 5.981], [0.487, 0.898, 7.808], [6.684, 8.654, 9.724], [0.986, 10.424, 13.994], [7.997, 10.326, 7.689], [5.934, 3.531, 6.963], [3.774, 6.914, 6.392], [8.324, 3.185, 9.902], [2.512, 2.116, 11.479], [0.931, 8.846, 11.839], [7.532, 3.424, 6.905], [3.524, 6.115, 12.779], [3.947, 5.738, 9.143], [5.308, 9.598, 6.032], [4.627, 8.132, 5.681], [0.841, 7.464, 6.784], [4.285, 0.281, 5.615], [7.208, 4.204, 10.398], [3.284, 2.439, 14.604], [10.049, 0.319, 10.815], [0.334, 1.39, 13.616], [4.343, 5.45, 5.928], [10.279, 6.919, 9.383], [4.082, 7.695, 13.023], [9.824, 3.708, 10.433], [1.189, 4.738, 12.263], [3.345, 3.578, 11.979], [2.786, 5.556, 10.274], [7.999, 1.79, 10.727], [1.712, 0.873, 5.55], [1.218, 8.878, 13.442], [9.114, 4.921, 12.718], [3.744, 3.1, 22.572], [6.647, 8.36, 19.177], [2.656, 6.547, 18.965], [8.944, 8.347, 24.526], [1.343, 8.303, 19.261], [10.241, 3.096, 24.155], [2.33, 8.348, 23.054], [4.993, 3.096, 24.156], [6.464, 10.096, 22.764], [6.672, 1.279, 19.096], [5.477, 6.564, 18.854], [8.993, 6.595, 22.569], [9.312, 10.107, 20.478], [8.944, 1.349, 24.526], [10.241, 6.595, 24.154], [10.242, 10.095, 24.155], [7.578, 1.346, 23.051], [1.38, 4.873, 19.335], [2.627, 8.382, 20.884], [4.098, 3.082, 20.417], [6.573, 8.348, 16.995], [8.993, 10.095, 22.569], [3.695, 8.349, 24.53], [6.611, 4.855, 19.157], [9.317, 1.387, 13.07], [3.694, 4.853, 24.53], [2.328, 4.849, 23.055], [4.047, 6.591, 20.43], [5.153, 1.318, 20.646], [0.885, 4.846, 24.577], [3.694, 1.349, 24.529], [8.944, 4.848, 24.527], [1.216, 6.598, 22.766], [7.026, 4.854, 17.079], [8.995, 3.096, 22.568], [6.138, 8.345, 24.574], [1.738, 1.274, 17.098], [6.466, 3.096, 22.766], [2.812, 9.969, 18.783], [4.992, 10.095, 24.156], [1.356, 1.403, 19.263], [7.847, 8.287, 20.924], [6.137, 1.346, 24.577], [8.454, 9.308, 15.146], [1.215, 3.096, 22.767], [1.216, 10.098, 22.766], [7.579, 4.846, 23.051], [7.871, 1.412, 20.825], [2.328, 1.348, 23.055], [9.232, 6.625, 20.444], [10.382, 8.317, 20.708], [7.578, 8.347, 23.051], [4.091, 10.084, 20.429], [2.588, 4.855, 20.94], [5.159, 8.339, 20.641], [3.744, 10.097, 22.571], [4.992, 6.595, 24.155], [6.465, 6.596, 22.764], [3.744, 6.599, 22.57], [7.851, 4.849, 20.826], [7.991, 10.0, 19.008], [0.886, 8.346, 24.578], [8.121, 3.136, 18.782], [2.721, 3.22, 18.924], [9.301, 3.104, 20.456], [5.468, 10.106, 18.847], [10.392, 4.867, 20.706], [0.886, 1.346, 24.579], [8.039, 6.727, 18.824], [6.137, 4.845, 24.577], [5.119, 4.846, 20.66], [2.629, 1.301, 20.836], [8.493, 8.119, 13.299], [0.256, 3.102, 18.891], [7.124, 1.186, 17.061], [0.167, 6.612, 18.852], [6.662, 10.145, 15.746], [5.639, 3.022, 13.432], [7.761, 6.511, 14.91], [5.223, 7.688, 14.136], [5.935, 6.543, 15.969], [9.644, 7.104, 16.532], [6.891, 4.813, 12.489], [5.56, 3.08, 18.91], [0.312, 10.143, 19.054], [1.854, 3.127, 16.067], [0.337, 2.369, 14.894], [2.628, 9.885, 16.646], [10.4, 1.407, 20.742], [0.25, 7.879, 14.239], [1.21, 8.481, 17.107], [8.553, 3.456, 16.652]]}, "structure_after_r2SCAN": {"cell_angstrom": [10.5, 10.5, 30.0], "elements": "O Si O Si O O O O O O Si O Si O O O O Si O Si O O O Si O O Si O O O O Si Si Si O O Si O Si O O O O O O O Si Si Si O Si O Si Si O Si O O O O Si O Si Si O O O O O O Si O O Hf O O Hf Hf Hf Hf O Hf O O Hf O Hf Hf Hf Hf O Hf O O O Hf O O Hf Hf O O O O O O O O O O O Hf Hf O O O O O Hf O Hf Hf O Hf Hf O O O Hf O O O O O O O Hf O O O O O O O Bi O O O Bi O O O Bi La La O O Bi O Bi O O O Bi", "tags": "01110011101001001010010001100110000011100011000111010000011110111111101121121222211212222111122112211222212212121121222121121112222112111112121111111111111111111111", "positions_angstrom": [[3.092, 1.121, 7.787], [0.372, 9.582, 10.396], [5.293, 6.207, 9.942], [5.888, 7.585, 10.652], [2.183, 6.984, 5.996], [3.866, 6.94, 8.037], [2.118, 2.148, 9.864], [9.991, 8.488, 9.588], [3.822, 1.269, 12.018], [9.058, 6.115, 8.705], [4.307, 2.448, 13.091], [5.565, 9.463, 7.629], [1.804, 0.98, 8.753], [10.481, 6.249, 10.817], [3.583, 2.873, 5.973], [0.832, 9.074, 6.635], [7.721, 10.017, 12.105], [8.568, 6.41, 7.195], [1.709, 10.106, 9.63], [7.041, 9.083, 8.191], [3.903, 4.361, 8.27], [2.812, 8.595, 13.43], [1.005, 6.893, 8.308], [4.42, 4.039, 6.756], [9.868, 6.897, 6.306], [10.406, 4.844, 16.162], [8.635, 0.73, 11.631], [9.535, 0.22, 5.627], [8.294, 2.97, 8.256], [1.267, 1.867, 12.284], [4.579, 8.207, 11.439], [8.001, 0.454, 6.159], [0.483, 0.132, 6.361], [3.167, 1.306, 6.182], [6.786, 10.088, 5.421], [8.024, 4.979, 6.572], [2.723, 5.11, 11.8], [6.9, 7.057, 11.772], [10.257, 4.787, 11.525], [7.524, 7.674, 7.437], [7.779, 2.079, 5.981], [0.487, 0.898, 7.808], [6.698, 8.648, 9.712], [0.992, 10.379, 13.96], [7.997, 10.326, 7.689], [5.934, 3.531, 6.963], [3.774, 6.914, 6.392], [8.37, 3.238, 9.883], [2.555, 2.091, 11.399], [0.829, 8.894, 11.774], [7.532, 3.424, 6.905], [3.559, 6.108, 12.757], [3.947, 5.738, 9.143], [5.308, 9.598, 6.032], [4.627, 8.132, 5.681], [0.841, 7.464, 6.784], [4.285, 0.281, 5.615], [7.336, 4.353, 10.343], [3.416, 2.413, 14.406], [9.909, 0.315, 10.683], [0.362, 1.338, 13.526], [4.343, 5.45, 5.928], [10.282, 6.903, 9.382], [4.082, 7.723, 12.916], [9.912, 3.682, 10.359], [1.247, 4.676, 12.224], [3.408, 3.555, 11.892], [2.786, 5.576, 10.263], [7.954, 1.896, 10.742], [1.712, 0.873, 5.55], [1.219, 8.86, 13.346], [9.184, 4.785, 12.684], [4.212, 3.198, 22.106], [7.066, 8.478, 18.749], [3.099, 6.634, 18.508], [9.413, 8.444, 24.061], [1.784, 8.391, 18.783], [10.71, 3.193, 23.689], [2.798, 8.446, 22.588], [5.462, 3.194, 23.691], [6.933, 10.194, 22.299], [7.097, 1.374, 18.657], [5.904, 6.664, 18.409], [9.462, 6.693, 22.103], [9.748, 10.192, 20.014], [9.413, 1.446, 24.061], [10.71, 6.693, 23.689], [10.711, 10.193, 23.69], [8.047, 1.444, 22.585], [1.834, 4.963, 18.921], [3.076, 8.477, 20.409], [4.546, 3.174, 19.965], [6.833, 8.457, 16.604], [9.462, 10.192, 22.104], [4.164, 8.447, 24.064], [7.04, 4.941, 18.724], [9.34, 1.33, 13.001], [4.163, 4.95, 24.065], [2.797, 4.947, 22.589], [4.488, 6.695, 19.977], [5.606, 1.414, 20.201], [1.354, 4.944, 24.111], [4.163, 1.447, 24.064], [9.413, 4.945, 24.062], [1.685, 6.696, 22.3], [7.337, 4.983, 16.646], [9.464, 3.194, 22.103], [6.606, 8.443, 24.109], [2.01, 1.373, 16.722], [6.935, 3.193, 22.3], [3.23, 10.084, 18.316], [5.461, 10.193, 23.69], [1.782, 1.485, 18.842], [8.309, 8.389, 20.461], [6.606, 1.443, 24.112], [8.689, 9.321, 14.798], [1.684, 3.194, 22.302], [1.684, 10.196, 22.301], [8.048, 4.944, 22.586], [8.324, 1.516, 20.356], [2.797, 1.445, 22.59], [9.683, 6.71, 19.985], [10.832, 8.389, 20.227], [8.047, 8.444, 22.586], [4.52, 10.187, 19.967], [3.062, 4.957, 20.489], [5.604, 8.442, 20.2], [4.212, 10.195, 22.106], [5.461, 6.693, 23.689], [6.934, 6.693, 22.299], [4.213, 6.697, 22.105], [8.315, 4.938, 20.355], [8.418, 10.1, 18.543], [1.355, 8.444, 24.113], [8.54, 3.223, 18.282], [3.161, 3.31, 18.479], [9.737, 3.203, 19.973], [5.89, 10.212, 18.404], [10.852, 4.958, 20.277], [1.355, 1.443, 24.113], [8.465, 6.837, 18.367], [6.606, 4.943, 24.111], [5.573, 4.948, 20.21], [3.091, 1.394, 20.385], [8.577, 8.114, 12.993], [0.698, 3.216, 18.43], [7.47, 1.284, 16.599], [0.602, 6.66, 18.379], [6.921, 10.236, 15.314], [5.791, 2.898, 13.216], [7.8, 6.608, 14.486], [5.192, 7.841, 14.038], [6.088, 6.658, 15.742], [9.924, 7.095, 16.193], [6.957, 4.81, 12.466], [6.0, 3.175, 18.477], [0.738, 10.227, 18.62], [1.955, 3.27, 15.794], [0.401, 2.379, 14.742], [2.957, 10.046, 16.163], [10.836, 1.512, 20.288], [0.346, 7.746, 14.071], [1.629, 8.558, 16.662], [8.752, 3.485, 16.096]]}, "run_times": ["melt and quench of 2 cells with the learned potential PET-MAD, 64 runs (164 atoms): 2,636 to 8,797 s each on 4 vCPUs (AMD EPYC, Intel Xeon).", "r²SCAN relaxation, 127 runs (164 atoms): 116 to 1,249 s each on 16 vCPUs (AMD EPYC, Intel Xeon).", "HSE06 single point, 4 runs (164 atoms): 659 to 1,110 s each on 16 vCPUs (Intel Xeon)."]}